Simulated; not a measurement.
{"formula": "LaRhPtSn2", "space_group": "P4/nmm", "property": "Mössbauer parameters", "of": {"nucleus": "119Sn"}, "method": {"name": "r²SCAN", "program": "dft", "known_error": "In our tests its isomer shifts missed 27 measured ones by 0.12 mm/s on average, and its splittings were typically a quarter off, and too large for tin(II)."}, "notes": ["The parameters are for atoms at rest. Velocities are for the γ ray of 23.87 keV. The splitting has the sign of eQVzz, for the excited level's tabulated quadrupole moment Q of −132 mb (Stone, IAEA, INDC(NDS)-0833, 2021). A site's number counts its element's sites in the structure's order.", "The isomer shift is against CaSnO₃ or SnO₂, from the density at the nucleus by a straight line that is fitted to the measured shifts of 27 sites. How well it ranks similar crystals hasn't been tested.", "Spin–orbit coupling is left out, which can move the gradients at and beside Pt and Sn. In our tests it moved some heavy elements' by next to nothing, and Bi's in Bi₂Se₃ by over half."], "structure": {"origin_choice": 2, "cell": {"a": 4.514, "c": 10.904}, "sites": [["La", "2c", 0.25, 0.25, 0.2461], ["Rh", "2a", 0.75, 0.25, 0], ["Pt", "2c", 0.25, 0.25, 0.6343], ["Sn", "2b", 0.75, 0.25, 0.5], ["Sn", "2c", 0.25, 0.25, 0.876]], "relaxed_in": "r²SCAN", "starting_structure": "a calculated one from the Open Quantum Materials Database"}, "values": {"sites": {"Sn1": {"isomer_shift_mm_per_s": 1.6, "quadrupole_splitting_mm_per_s": 0.93, "Vzz_1e21_V_per_m2": -11.2, "asymmetry": 0.0, "Vzz_axis": "along c"}, "Sn2": {"isomer_shift_mm_per_s": 1.62, "quadrupole_splitting_mm_per_s": 0.23, "Vzz_1e21_V_per_m2": -2.72, "asymmetry": 0.02, "Vzz_axis": "along c (towards a neighbouring Pt)"}}, "mean_isomer_shift_mm_per_s": 1.61}, "ground_state": {"method": "r²SCAN", "program": "dft", "energy_above_hull_meV_per_atom": 0, "magnetic_order": "none"}, "notes_on_the_results": {"notes": ["By Löwdin's projections, Sn1's valence shell holds 1.36 s and 2.80 p electrons, of which the p orbital along the axis of Vzz holds 1.05 electrons, and the two across it 0.87 each on average; Sn2's valence shell holds 1.35 s and 2.84 p electrons, of which the p orbital along the axis of Vzz holds 0.97 electrons, and the two across it 0.94 each on average. These counts move charge from anions to cations, so they compare only between sites with like neighbours, and to about 0.03 electron. In our tests an imbalance of under 0.2 electron followed the gradient poorly. In a few test crystals an s electron was worth about +3.6 mm/s of shift, and a p electron −0.4.", "The remaining notes are on the crystal's structure and ground state.", "The crystal's relaxation began in space group P2_1/m with 10 atoms in the primitive cell, and ended within 0.03 Å of the higher symmetry of space group P4/nmm."]}, "run_times": {"this_property": ["r²SCAN single point with electric field gradients, 2 runs (10 atoms): 16 s (840 k-points) and 29 s (1,690 k-points) on 16 vCPUs (AMD EPYC).", "r²SCAN single point (10 atoms, 384 k-points): 48 s on 4 vCPUs (AMD EPYC).", "Together these used 15 vCPU-minutes."]}}